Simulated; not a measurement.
{"material": "LaAlO₃/BiAlO₃ on LSAT(001)", "family": "junctions of perovskite oxides", "design": {"substrate": "LSAT", "face": "001", "first": "LaAlO3", "second": "BiAlO3"}, "junction": "LaAlO₃/BiAlO₃ on LSAT(001)", "structure": "perovskite", "substrate": "LSAT", "face": "(001)", "method": {"program": "dft", "version": "0.2.0 for most permittivities and relaxations of superlattices", "settings": "PAW at 520 eV. Each layer is relaxed in r²SCAN as a strained bulk crystal. Its band edges are those of a dielectric-dependent hybrid, which is PBE0 with its share of exact exchange set once to the inverse of the layer's electronic permittivity in r²SCAN. r²SCAN adds the shifts from a finer k-mesh and from spin–orbit coupling. The potentials at the atoms of an r²SCAN superlattice line up the two layers, whose middles are held while the interfaces relax, and the barriers are the mean of its two interfaces'."}, "check_against_measurements": {"summary": "The barrier for holes was compared with five measured junctions (Schafranek et al., 2011; Treske et al., 2015; Baniecki et al., 2017; Kim et al., 2019; Hoffmann et al., 2026), which are too few for a verdict. Two of the five are photoemission values that their authors think 0.3 and 0.4 eV too small, and two more junctions were left out since laboratories disagree. Its mean error was 0.58 eV in a value, more than the measured values' mean size of 0.34 eV, and 0.43 eV in a change between two junctions, which beats predicting no change (0.73 eV) only through one of the five. Two barriers calculated as 1.1 eV were measured as 0.16 and 0.30 eV, and one calculated as −0.54 eV as 0.15 eV. HSE06, which hadn't been chosen beforehand, did better on the same five, with 0.37 eV in a value and 0.16 eV in a change. The barrier for electrons did worse than predicting no change, with a mean error of 1.2 eV on six junctions, whose values were derived from valence offsets and gaps, or from tunnelling fits that their authors call underestimates (Kim et al., 2017 and 2019; Cho et al., 2021). Alloys and the gaps are unchecked.", "properties": {"barrier for holes": {"bar": "missed, with too few cases, an error in a change of 0.43 eV, against a bar of 0.35 and 0.73 for predicting no change, and an error in a value of 0.58 eV, against a bar of 0.17", "least_change_taken_as_resolved": "0.75 eV"}}, "failed": {"barrier for electrons": "an error in a change of 0.83 eV, against a bar of 0.13 and 0.27 for predicting no change"}}, "warnings": "An alloy is one small ordered cell, the interfaces are undoped, and the atoms don't vibrate. Whether a layer could be grown, or would relax its strain, separate or take another structure, is untested. Each bulk layer keeps a centre of inversion, so a ferroelectric is calculated unpolarised. The superlattice's free planes can polarise. In five junctions with a titanate, barring their moves in the plane changed the r²SCAN line-up by up to 0.05 eV. Relaxed in the DFT code's r²SCAN, eleven alloys' lattice constants lay from 0.1% below to 0.8% above the interpolated ones, so an alloy's strains can be out by that much. Two B cations in equal amounts are in rock-salt order, whose gap may be far from a random alloy's. The layers share an AO plane at one interface and a BO₂ plane at the other, and the barriers are the mean of the two. Those planes leave no charge even where the cations' valences differ, so any electron gas is left out.", "definitions": "The barrier for electrons is the second layer's conduction edge less the first's, and that for holes is the first's valence edge less the second's. Of the four methods, the last is the result, and the only one that the check against measurements speaks of. The substrate only sets the lattice in the plane. Strain is positive under tension, against a lattice that in an alloy is interpolated linearly between calculated ones.", "barriers_from_the_first_layer_into_the_second_eV": {"r²SCAN": {"electrons": -1.334, "holes": -0.143}, "HSE06": {"electrons": -1.445, "holes": -0.295}, "dielectric-dependent hybrid": {"electrons": -1.573, "holes": -0.578}, "that hybrid with spin–orbit coupling": {"electrons": -2.045, "holes": -0.526}}, "calculated_alignment": "straddling (type I)", "layers": [{"material": "LaAlO₃", "is_an_ordered_model_of_an_alloy": false, "strains_along_the_cell_vectors_in_the_plane_percent": [1.86, 1.86], "principal_strains_in_the_plane_percent": [1.86, 1.86], "strain_along_the_growth_percent": -1.51, "mean_bonds_A": {"Al–O": 1.919}, "mean_B_O_B_angles_degrees": {"in the plane": 170.5, "across the plane": 165.8}, "electronic_permittivity_r2scan": 4.39, "share_of_exact_exchange": 0.228, "orbitals_of_the_edges_r2scan": {"valence": {"O 2p": 0.943, "La 5p": 0.005, "La 5d": 0.046}, "conduction": {"O 2s": 0.054, "O 2p": 0.026, "La 5d": 0.884, "La 4f": 0.033}}, "gap_eV": {"r²SCAN": 3.996, "HSE06": 4.895, "dielectric-dependent hybrid": 5.447, "that hybrid with spin–orbit coupling": 5.449}, "structure_before_relaxing_A": {"symbols": ["O", "O", "O", "O", "O", "O", "O", "O", "O", "O", "O", "O", "Al", "Al", "Al", "Al", "La", "La", "La", "La"], "cell": [[5.463, 0.0, 0.0], [0.0, 5.463, 0.0], [0.0, 0.0, 7.500398]], "positions": [[1.229175, 1.502325, -0.187521], [3.960675, 1.229175, 0.187521], [1.502325, 4.233825, -0.187521], [4.233825, 3.960675, 0.187521], [0.273135, 0.0, 1.875099], [2.458365, 2.7315, 1.875099], [1.229175, 1.502325, 3.937719], [3.960675, 1.229175, 3.562678], [1.502325, 4.233825, 3.937719], [4.233825, 3.960675, 3.562678], [-0.273135, 0.0, 5.625298], [3.004635, 2.7315, 5.625298], [0.0, 0.0, 0.0], [2.7315, 2.7315, 0.0], [0.0, 0.0, 3.750199], [2.7315, 2.7315, 3.750199], [2.7315, 0.0, 1.875099], [0.0, 2.7315, 1.875099], [2.7315, 0.0, 5.625298], [0.0, 2.7315, 5.625298]]}, "structure_after_relaxing_A": {"symbols": ["O", "O", "O", "O", "O", "O", "O", "O", "O", "O", "O", "O", "Al", "Al", "Al", "Al", "La", "La", "La", "La"], "cell": [[5.463, 0.0, 0.0], [0.0, 5.463, 0.0], [0.0, 0.0, 7.469454]], "positions": [[1.365302, 1.366309, 7.308407], [4.096802, 1.365191, 0.161047], [1.366198, 4.097809, 7.308407], [4.097698, 4.096691, 0.161047], [0.232575, 0.000103, 1.867364], [2.498925, 2.731603, 1.867364], [1.365302, 1.366309, 3.895774], [4.096802, 1.365191, 3.57368], [1.366198, 4.097809, 3.895774], [4.097698, 4.096691, 3.57368], [5.230425, -0.000103, 5.602091], [2.964075, 2.731397, 5.602091], [0.0, 0.0, 0.0], [2.7315, 2.7315, 0.0], [0.0, 0.0, 3.734727], [2.7315, 2.7315, 3.734727], [2.729962, -0.000372, 1.867364], [0.001538, 2.731128, 1.867364], [2.733038, 0.000372, 5.602091], [-0.001538, 2.731872, 5.602091]]}}, {"material": "BiAlO₃", "is_an_ordered_model_of_an_alloy": false, "strains_along_the_cell_vectors_in_the_plane_percent": [2.11, 2.11], "principal_strains_in_the_plane_percent": [2.11, 2.11], "strain_along_the_growth_percent": -1.16, "mean_bonds_A": {"Al–O": 1.933}, "mean_B_O_B_angles_degrees": {"in the plane": 164.3, "across the plane": 159.8}, "electronic_permittivity_r2scan": 5.73, "share_of_exact_exchange": 0.174, "orbitals_of_the_edges_r2scan": {"valence": {"O 2s": 0.005, "O 2p": 0.836, "Al 3p": 0.007, "Bi 6s": 0.128, "Bi 6p": 0.023}, "conduction": {"O 2s": 0.123, "O 2p": 0.081, "Al 3s": 0.012, "Bi 6p": 0.783}}, "gap_eV": {"r²SCAN": 2.519, "HSE06": 3.155, "dielectric-dependent hybrid": 3.297, "that hybrid with spin–orbit coupling": 2.878}, "structure_before_relaxing_A": {"symbols": ["O", "O", "O", "O", "O", "O", "O", "O", "O", "O", "O", "O", "Al", "Al", "Al", "Al", "Bi", "Bi", "Bi", "Bi"], "cell": [[5.463, 0.0, 0.0], [0.0, 5.463, 0.0], [0.0, 0.0, 7.47072]], "positions": [[1.229175, 1.502325, -0.186794], [3.960675, 1.229175, 0.186794], [1.502325, 4.233825, -0.186794], [4.233825, 3.960675, 0.186794], [0.273112, 0.0, 1.86768], [2.458388, 2.7315, 1.86768], [1.229175, 1.502325, 3.922154], [3.960675, 1.229175, 3.548566], [1.502325, 4.233825, 3.922154], [4.233825, 3.960675, 3.548566], [-0.273112, 0.0, 5.60304], [3.004612, 2.7315, 5.60304], [0.0, 0.0, 0.0], [2.7315, 2.7315, 0.0], [0.0, 0.0, 3.73536], [2.7315, 2.7315, 3.73536], [2.7315, 0.0, 1.86768], [0.0, 2.7315, 1.86768], [2.7315, 0.0, 5.60304], [0.0, 2.7315, 5.60304]]}, "structure_after_relaxing_A": {"symbols": ["O", "O", "O", "O", "O", "O", "O", "O", "O", "O", "O", "O", "Al", "Al", "Al", "Al", "Bi", "Bi", "Bi", "Bi"], "cell": [[5.463, 0.0, 0.0], [0.0, 5.463, 0.0], [0.0, 0.0, 7.47755]], "positions": [[1.407, 1.325861, 7.21707], [4.1385, 1.405639, 0.26048], [1.3245, 4.057361, 7.21707], [4.056, 4.137139, 0.26048], [0.305549, 0.131713, 1.869387], [2.425951, 2.863213, 1.869387], [1.407, 1.325861, 3.999255], [4.1385, 1.405639, 3.478295], [1.3245, 4.057361, 3.999255], [4.056, 4.137139, 3.478295], [5.157451, -0.131713, 5.608162], [3.037049, 2.599787, 5.608162], [0.0, -0.0, -0.0], [2.7315, 2.7315, -0.0], [-0.0, -0.0, 3.738775], [2.7315, 2.7315, 3.738775], [2.821292, -0.293776, 1.869387], [-0.089792, 2.437724, 1.869387], [2.641708, 0.293776, 5.608162], [0.089792, 3.025276, 5.608162]]}}], "superlattice": {"thicknesses_A": {"BiAlO₃": 20.6, "LaAlO₃": 24.3}, "atoms_held": [1, 3, 6, 8, 11, 14, 17, 20, 23, 26, 29, 31, 34, 36, 39, 42, 45, 48, 51, 53, 56, 59, 63, 66, 70, 73, 76, 79, 82, 85, 89, 92, 95, 98, 102, 105, 108, 111, 115, 118], "structure_before_relaxing_A": {"symbols": ["O", "O", "O", "O", "O", "O", "O", "O", "O", "O", "O", "O", "O", "O", "O", "O", "O", "O", "O", "O", "O", "O", "O", "O", "O", "O", "O", "O", "O", "O", "O", "O", "O", "Al", "Al", "Al", "Al", "Al", "Al", "Al", "Al", "Al", "Al", "Al", "Bi", "Bi", "Bi", "Bi", "Bi", "Bi", "Bi", "Bi", "Bi", "Bi", "Bi", "O", "O", "O", "O", "O", "O", "O", "O", "O", "O", "O", "O", "O", "O", "O", "O", "O", "O", "O", "O", "O", "O", "O", "O", "O", "O", "O", "O", "O", "O", "O", "O", "O", "O", "O", "O", "O", "O", "O", "Al", "Al", "Al", "Al", "Al", "Al", "Al", "Al", "Al", "Al", "Al", "Al", "Al", "La", "La", "La", "La", "La", "La", "La", "La", "La", "La", "La", "La", "La"], "cell": [[5.463, 0.0, 0.0], [0.0, 5.463, 0.0], [0.0, 0.0, 44.838988]], "positions": [[1.407, 1.325861, 44.578508], [1.407, 1.325861, 7.21707], [1.407, 1.325861, 14.69462], [4.1385, 1.405639, 7.73803], [4.1385, 1.405639, 15.21558], [1.3245, 4.057361, 44.578508], [1.3245, 4.057361, 7.21707], [1.3245, 4.057361, 14.69462], [4.056, 4.137139, 7.73803], [4.056, 4.137139, 15.21558], [0.305549, 0.131713, 1.869387], [0.305549, 0.131713, 9.346937], [0.305549, 0.131713, 16.824487], [2.425951, 2.863213, 1.869387], [2.425951, 2.863213, 9.346937], [2.425951, 2.863213, 16.824487], [1.407, 1.325861, 3.999255], [1.407, 1.325861, 11.476805], [1.407, 1.325861, 18.954355], [4.1385, 1.405639, 3.478295], [4.1385, 1.405639, 10.955845], [4.1385, 1.405639, 18.433395], [1.3245, 4.057361, 3.999255], [1.3245, 4.057361, 11.476805], [1.3245, 4.057361, 18.954355], [4.056, 4.137139, 3.478295], [4.056, 4.137139, 10.955845], [4.056, 4.137139, 18.433395], [5.157451, 5.331287, 5.608162], [5.157451, 5.331287, 13.085712], [3.037049, 2.599787, 5.608162], [3.037049, 2.599787, 13.085712], [3.037049, 2.599787, 20.563262], [0.0, 0.0, 0.0], [0.0, 0.0, 7.47755], [0.0, 0.0, 14.9551], [2.7315, 2.7315, 7.47755], [2.7315, 2.7315, 14.9551], [0.0, 0.0, 3.738775], [0.0, 0.0, 11.216325], [0.0, 0.0, 18.693875], [2.7315, 2.7315, 3.738775], [2.7315, 2.7315, 11.216325], [2.7315, 2.7315, 18.693875], [2.821292, 5.169224, 1.869387], [2.821292, 5.169224, 9.346937], [2.821292, 5.169224, 16.824487], [5.373208, 2.437724, 1.869387], [5.373208, 2.437724, 9.346937], [5.373208, 2.437724, 16.824487], [2.641708, 0.293776, 5.608162], [2.641708, 0.293776, 13.085712], [0.089792, 3.025276, 5.608162], [0.089792, 3.025276, 13.085712], [0.089792, 3.025276, 20.563262], [1.365302, 1.366309, 22.269579], [1.365302, 1.366309, 29.739033], [1.365302, 1.366309, 37.208487], [4.096802, 1.365191, 22.591673], [4.096802, 1.365191, 30.061127], [4.096802, 1.365191, 37.530581], [4.096802, 1.365191, 0.161047], [1.366198, 4.097809, 22.269579], [1.366198, 4.097809, 29.739033], [1.366198, 4.097809, 37.208487], [4.097698, 4.096691, 22.591673], [4.097698, 4.096691, 30.061127], [4.097698, 4.096691, 37.530581], [4.097698, 4.096691, 0.161047], [0.232575, 0.000103, 24.29799], [0.232575, 0.000103, 31.767444], [0.232575, 0.000103, 39.236898], [2.498925, 2.731603, 24.29799], [2.498925, 2.731603, 31.767444], [2.498925, 2.731603, 39.236898], [1.365302, 1.366309, 26.3264], [1.365302, 1.366309, 33.795854], [1.365302, 1.366309, 41.265308], [4.096802, 1.365191, 26.004306], [4.096802, 1.365191, 33.47376], [4.096802, 1.365191, 40.943214], [1.366198, 4.097809, 26.3264], [1.366198, 4.097809, 33.795854], [1.366198, 4.097809, 41.265308], [4.097698, 4.096691, 26.004306], [4.097698, 4.096691, 33.47376], [4.097698, 4.096691, 40.943214], [5.230425, 5.462897, 20.563263], [5.230425, 5.462897, 28.032717], [5.230425, 5.462897, 35.502171], [5.230425, 5.462897, 42.971625], [2.964075, 2.731397, 28.032717], [2.964075, 2.731397, 35.502171], [2.964075, 2.731397, 42.971625], [0.0, 0.0, 22.430626], [0.0, 0.0, 29.90008], [0.0, 0.0, 37.369534], [2.7315, 2.7315, 22.430626], [2.7315, 2.7315, 29.90008], [2.7315, 2.7315, 37.369534], [2.7315, 2.7315, -0.0], [0.0, 0.0, 26.165353], [0.0, 0.0, 33.634807], [0.0, 0.0, 41.104261], [2.7315, 2.7315, 26.165353], [2.7315, 2.7315, 33.634807], [2.7315, 2.7315, 41.104261], [2.729962, 5.462628, 24.29799], [2.729962, 5.462628, 31.767444], [2.729962, 5.462628, 39.236898], [0.001538, 2.731128, 24.29799], [0.001538, 2.731128, 31.767444], [0.001538, 2.731128, 39.236898], [2.733038, 0.000372, 20.563263], [2.733038, 0.000372, 28.032717], [2.733038, 0.000372, 35.502171], [2.733038, 0.000372, 42.971625], [5.461462, 2.731872, 28.032717], [5.461462, 2.731872, 35.502171], [5.461462, 2.731872, 42.971625]]}, "structure_after_relaxing_A": {"symbols": ["O", "O", "O", "O", "O", "O", "O", "O", "O", "O", "O", "O", "O", "O", "O", "O", "O", "O", "O", "O", "O", "O", "O", "O", "O", "O", "O", "O", "O", "O", "O", "O", "O", "Al", "Al", "Al", "Al", "Al", "Al", "Al", "Al", "Al", "Al", "Al", "Bi", "Bi", "Bi", "Bi", "Bi", "Bi", "Bi", "Bi", "Bi", "Bi", "Bi", "O", "O", "O", "O", "O", "O", "O", "O", "O", "O", "O", "O", "O", "O", "O", "O", "O", "O", "O", "O", "O", "O", "O", "O", "O", "O", "O", "O", "O", "O", "O", "O", "O", "O", "O", "O", "O", "O", "O", "Al", "Al", "Al", "Al", "Al", "Al", "Al", "Al", "Al", "Al", "Al", "Al", "Al", "La", "La", "La", "La", "La", "La", "La", "La", "La", "La", "La", "La", "La"], "cell": [[5.463, 0.0, 0.0], [0.0, 5.463, 0.0], [0.0, 0.0, 44.838988]], "positions": [[1.382662, 1.372442, 44.622904], [1.407, 1.325861, 7.21707], [1.41842, 1.317748, 14.71517], [4.1385, 1.405639, 7.73803], [4.157787, 1.424977, 15.20584], [1.348612, 4.103813, 44.622646], [1.3245, 4.057361, 7.21707], [1.312378, 4.050916, 14.701237], [4.056, 4.137139, 7.73803], [4.034656, 4.164908, 15.196368], [0.263185, 0.144152, 1.87125], [0.305549, 0.131713, 9.346937], [0.263939, 0.133214, 16.831337], [2.467761, 2.87589, 1.871326], [2.425951, 2.863213, 9.346937], [2.453195, 2.878564, 16.818786], [1.418742, 1.32116, 3.985002], [1.407, 1.325861, 11.476805], [1.349272, 1.397268, 18.894969], [4.161663, 1.435127, 3.499704], [4.1385, 1.405639, 10.955845], [4.112844, 1.431858, 18.473736], [1.312525, 4.052648, 3.985186], [1.3245, 4.057361, 11.476805], [1.336648, 4.111258, 18.925716], [4.03262, 4.16666, 3.49971], [4.056, 4.137139, 10.955845], [3.999671, 4.2074, 18.512518], [5.162404, 5.334175, 5.612505], [5.157451, 5.331287, 13.085712], [3.031956, 2.602748, 5.612476], [3.037049, 2.599787, 13.085712], [2.799086, 2.720617, 20.565179], [0.038531, -0.019425, -0.008737], [0.0, 0.0, 7.47755], [-0.010979, -0.002989, 14.948018], [2.7315, 2.7315, 7.47755], [2.747473, 2.733206, 14.951592], [-0.015682, -6.6e-05, 3.748976], [0.0, 0.0, 11.216325], [0.011109, -0.041393, 18.717616], [2.747581, 2.731546, 3.748815], [2.7315, 2.7315, 11.216325], [2.754661, 2.722846, 18.67933], [2.799684, 5.127072, 1.861019], [2.821292, 5.169224, 9.346937], [2.821075, 5.155855, 16.809406], [5.395803, 2.395259, 1.860992], [5.373208, 2.437724, 9.346937], [5.4166, 2.378975, 16.855574], [2.639577, 0.286613, 5.605556], [2.641708, 0.293776, 13.085712], [0.092208, 3.018071, 5.605657], [0.089792, 3.025276, 13.085712], [0.376313, 2.660672, 20.565221], [1.336639, 1.386103, 22.268368], [1.365302, 1.366309, 29.739033], [1.370079, 1.362943, 37.206154], [4.056902, 1.348453, 22.637742], [4.096802, 1.365191, 30.061127], [4.101694, 1.371978, 37.531231], [4.166849, 1.479557, 0.178381], [1.350068, 4.108141, 22.260115], [1.366198, 4.097809, 29.739033], [1.361373, 4.094423, 37.206158], [4.06024, 4.126196, 22.6113], [4.097698, 4.096691, 30.061127], [4.092757, 4.103483, 37.531214], [4.027402, 4.211056, 0.178332], [0.238832, -0.003092, 24.295051], [0.232575, 0.000103, 31.767444], [0.237219, 0.003981, 39.236013], [2.485748, 2.743054, 24.301559], [2.498925, 2.731603, 31.767444], [2.494226, 2.735523, 39.236022], [1.367435, 1.365684, 26.328352], [1.365302, 1.366309, 33.795854], [1.351349, 1.38608, 41.269639], [4.099997, 1.372523, 26.001457], [4.096802, 1.365191, 33.47376], [4.085512, 1.359427, 40.932902], [1.362455, 4.097855, 26.335687], [1.366198, 4.097809, 33.795854], [1.380109, 4.117604, 41.269678], [4.094705, 4.102005, 26.00494], [4.097698, 4.096691, 33.47376], [4.108974, 4.090901, 40.932936], [5.208486, 5.531976, 20.561982], [5.227617, 5.466768, 28.033206], [5.230425, 5.462897, 35.502171], [5.208232, 5.474068, 42.97296], [2.965172, 2.731279, 28.033638], [2.964075, 2.731397, 35.502171], [2.986168, 2.742475, 42.972971], [-0.029786, -0.004955, 22.42374], [0.0, 0.0, 29.90008], [0.000797, 0.001438, 37.36868], [2.792128, 2.738079, 22.448547], [2.7315, 2.7315, 29.90008], [2.730691, 2.732939, 37.368683], [2.692937, 2.71223, -0.008642], [-0.000256, 0.002102, 26.165349], [0.0, 0.0, 33.634807], [-0.00344, 0.003484, 41.102045], [2.73, 2.734606, 26.168029], [2.7315, 2.7315, 33.634807], [2.734857, 2.73498, 41.102071], [2.728165, 5.465608, 24.320773], [2.729962, 5.462628, 31.767444], [2.730272, 5.463584, 39.234263], [0.00286, 2.736124, 24.282412], [0.001538, 2.731128, 31.767444], [0.001216, 2.732105, 39.234235], [2.795135, -0.020563, 20.572261], [2.732433, 0.001281, 28.037558], [2.733038, 0.000372, 35.502171], [2.729314, -0.007373, 42.966764], [5.461066, 2.732008, 28.029891], [5.461462, 2.731872, 35.502171], [5.465018, 2.724045, 42.966707]]}}, "run_times": ["r²SCAN relaxation of a strained layer in the DFT code, 4 runs (20 atoms): 23 to 101 s each on 16 vCPUs (AMD EPYC, Intel Xeon).", "r²SCAN bands and permittivity of a strained layer in the DFT code, 2 runs (20 atoms): 94 to 117 s each on 16 vCPUs (AMD EPYC, Intel Xeon).", "r²SCAN, HSE06, dielectric-dependent hybrid and spin–orbit levels of a strained layer in the DFT code, 2 runs (20 atoms): 139 to 260 s each on 16 vCPUs (Intel Xeon).", "r²SCAN relaxation of the superlattice (120 atoms): 521 s on 16 vCPUs (Intel Xeon)."]}